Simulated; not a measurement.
{"material": "amorphous GaLaO₃ on monolayer WSe₂", "family": "amorphous insulators on monolayer channels", "design": {"channel": "WSe2", "host": "Ga", "guest": "La", "share": 0.5, "nitrogen": 0}, "what": "one periodic stack of amorphous GaLaO₃ and monolayer WSe₂, with two interfaces", "formula": "Ga25La25W12H8O79Se24", "method": "A stack is periodic, with one perfect trigonal prismatic sheet of 12 formula units between the two faces of a film of the insulator. The film was melted and quenched alone by the learned potential PET-MAD, with every mass set to 25 u, and four hydrogens on each face, which extra anions balance (two H₂O in an oxide). Restraints kept it within 21 Å, the anions apart, and each hydrogen on an anion near its face. That potential, with D3's dispersion, laid the sheet on the film and set the stack's height. Then r²SCAN+rVV10 relaxed its atoms for up to about eight steps at Γ, and r²SCAN at one other k-point lined up the sheet and the film's middle by the potentials at their atoms. The insulator's edges are medians over 6 cells of the glass alone, which PET-MAD quenched and r²SCAN relaxed. They are from PBE0 with 1/ε∞ of exact exchange, in one snapshot of PET-MAD's zero-point and 300 K vibrations. The sheet is cut from the 2H crystal, as r²SCAN+rVV10 relaxes that. Its edges are the free sheet's in HSE06, each moved as spin–orbit coupling moves r²SCAN's. The code is our DFT code, but for the crystal, the spin–orbit shifts and the glass's ε∞, which are VASP's.", "check_against_measurements": {"summary": "This method failed its check, against 20 barriers for holes by photoemission on MoS₂ and WS₂ of one or more layers. A change of insulator was 1.31 eV off (root mean square), where 0.5 was allowed and predicting no change gives 1.28. The values were 1.0 eV off, and the worst, one each of TiO₂ and ZnO, 2.5 eV. Three changes of channel on silica were 0.95 eV off, against 0.57. Six conduction edges by internal photoemission were from 0.4 eV too low to 1.4 eV too high. These figures are from before hydrogen was tethered to the anions in the melt. The channel's gap, which the barrier for electrons subtracts, is unchecked, as are the density, the permittivity and the bonds.", "properties": {}}, "caveats": ["The barriers rest on the dipoles of the film's faces, which the potential and the assumed amount of hydrogen set, and the standard errors leave that out. The potential feels no long-range field, and nothing keeps a film unpolarised. So a stack's barriers are for the film's middle, between faces whose own can differ by 2 eV. An insulator that is grown on a sheet may meet it quite differently, and its screening of the sheet's gap isn't included.", "A stack has a gap if r²SCAN gives it over 0.3 eV at its one k-point. The others are averaged in, and the mean is unsound if they are the majority.", "By our own rule, a cell is partly crystallised if its cations' strongest Bragg peak is over half a perfect crystal's. Glassy ones have 0.15 to 0.4 of it, and some lie between.", "The hybrid's gaps of these glasses can miss those of real films by about 2 eV either way. Silica's is 9.9 eV against a measured 8.9 (Afanas'ev and Stesmans, 2000).", "The quick quench leaves defects in some films, such as molecules of water, or silicon with under four anions."], "this_stack": {"electron_barrier_ev": 2.14, "hole_barrier_ev": 1.374, "r2scan_gap_at_one_k_point_ev": 2.108}, "mean_of_all_stacks": {"electron_barrier_ev": 1.962, "hole_barrier_ev": 1.552, "percent_with_a_gap": 100.0}, "partly_crystallised": false, "strongest_bragg_peak_of_the_cations": 0.252, "closest_pair_across_without_hydrogen": {"atoms": "Se–O", "angstrom": 3.0}, "hydrogens_on_no_anion": 0, "oxygens_with_two_or_more_hydrogens": 0, "quench_ps": 15.6, "structure_from_learned_potential": {"lattice_angstrom": [[11.424, 0.0, 0.0], [-5.712, 9.894, 0.0], [0.0, 0.0, 26.276]], "sites_fractional": [["W", 0.1722, 0.6751, 0.0614], ["Se", 0.8381, 0.3408, 0.9986], ["Se", 0.8389, 0.3435, 0.1248], ["W", 0.339, 0.0087, 0.0617], ["Se", 0.0054, 0.6752, 0.9982], ["Se", 0.0054, 0.6761, 0.1238], ["W", 0.1723, 0.1759, 0.0617], ["Se", 0.8377, 0.8425, 0.0012], ["Se", 0.84, 0.8423, 0.1251], ["W", 0.339, 0.5078, 0.062], ["Se", 0.0039, 0.1745, 0.9992], ["Se", 0.0074, 0.1774, 0.126], ["W", 0.5058, 0.841, 0.063], ["Se", 0.1722, 0.508, 0.9984], ["Se", 0.172, 0.5081, 0.1247], ["W", 0.5045, 0.3415, 0.0617], ["Se", 0.1725, 0.0088, 0.9984], ["Se", 0.1723, 0.0091, 0.125], ["W", 0.67, 0.6735, 0.0629], ["Se", 0.3387, 0.3418, 0.9981], ["Se", 0.3386, 0.3412, 0.1253], ["W", 0.8392, 0.0104, 0.0637], ["Se", 0.5058, 0.6754, 0.999], ["Se", 0.504, 0.6735, 0.1264], ["W", 0.6721, 0.1749, 0.0625], ["Se", 0.3405, 0.8416, 0.9989], ["Se", 0.3378, 0.8414, 0.1246], ["W", 0.8381, 0.5086, 0.0614], ["Se", 0.506, 0.1751, 0.9989], ["Se", 0.5044, 0.1747, 0.1256], ["W", 0.0068, 0.8428, 0.0616], ["Se", 0.6714, 0.5091, 0.9986], ["Se", 0.6715, 0.5065, 0.1251], ["W", 0.0051, 0.3416, 0.062], ["Se", 0.6728, 0.0069, 0.0005], ["Se", 0.6716, 0.0094, 0.1266], ["Ga", 0.0695, 0.0783, 0.3168], ["La", 0.0531, 0.376, 0.5297], ["Ga", 0.6629, 0.7659, 0.5453], ["O", 0.1025, 0.1106, 0.6509], ["O", 0.7069, 0.6872, 0.3203], ["Ga", 0.8723, 0.7827, 0.8298], ["O", 0.9755, 0.9267, 0.2786], ["O", 0.3462, 0.1094, 0.6164], ["O", 0.0342, 0.01, 0.3824], ["O", 0.1322, 0.9805, 0.5492], ["O", 0.4177, 0.1665, 0.3875], ["La", 0.6499, 0.8028, 0.7539], ["La", 0.3407, 0.205, 0.5322], ["O", 0.6005, 0.6446, 0.599], ["Ga", 0.3336, 0.561, 0.7111], ["La", 0.4868, 0.6569, 0.2621], ["Ga", 0.8715, 0.5416, 0.7306], ["La", 0.8199, 0.7874, 0.4074], ["Ga", 0.1598, 0.0022, 0.6183], ["O", 0.3161, 0.9381, 0.7352], ["O", 0.4801, 0.5651, 0.7407], ["O", 0.6401, 0.1, 0.8936], ["O", 0.9859, 0.7191, 0.7493], ["O", 0.3643, 0.369, 0.6171], ["La", 0.1389, 0.6747, 0.6314], ["La", 0.2116, 0.0572, 0.8683], ["O", 0.6597, 0.6719, 0.4866], ["O", 0.9417, 0.6464, 0.5744], ["O", 0.1593, 0.6252, 0.5484], ["O", 0.8518, 0.183, 0.5485], ["O", 0.172, 0.4025, 0.7293], ["La", 0.3636, 0.782, 0.505], ["O", 0.0123, 0.757, 0.3692], ["Ga", 0.1081, 0.333, 0.3721], ["O", 0.7708, 0.4058, 0.775], ["O", 0.6905, 0.8607, 0.2436], ["O", 0.7347, 0.5364, 0.4015], ["O", 0.6023, 0.9569, 0.703], ["O", 0.0717, 0.1435, 0.8734], ["O", 0.9493, 0.7613, 0.4793], ["O", 0.4901, 0.806, 0.3244], ["Ga", 0.5599, 0.1369, 0.4057], ["La", 0.1786, 0.7448, 0.7977], ["O", 0.2184, 0.1011, 0.7826], ["O", 0.6288, 0.154, 0.342], ["La", 0.1451, 0.3251, 0.8162], ["O", 0.8564, 0.5225, 0.3117], ["O", 0.4393, 0.6827, 0.4329], ["O", 0.3298, 0.5986, 0.643], ["La", 0.8343, 0.045, 0.8689], ["La", 0.7349, 0.0692, 0.4807], ["Ga", 0.4185, 0.8789, 0.6993], ["La", 0.7322, 0.1871, 0.7635], ["O", 0.2239, 0.1403, 0.4519], ["O", 0.3699, 0.3326, 0.8484], ["Ga", 0.0253, 0.3659, 0.6881], ["La", 0.5691, 0.4329, 0.7818], ["La", 0.026, 0.9517, 0.7288], ["O", 0.9969, 0.5111, 0.694], ["O", 0.8122, 0.8679, 0.6892], ["O", 0.167, 0.5415, 0.8408], ["Ga", 0.7, 0.5179, 0.3305], ["O", 0.0791, 0.3626, 0.6219], ["O", 0.0552, 0.5926, 0.225], ["Ga", 0.9635, 0.8953, 0.5231], ["O", 0.8609, 0.2355, 0.243], ["O", 0.3097, 0.6837, 0.2482], ["O", 0.7132, 0.9307, 0.395], ["Ga", 0.5262, 0.8349, 0.3923], ["O", 0.3285, 0.7138, 0.735], ["Ga", 0.4145, 0.5445, 0.5979], ["Ga", 0.7999, 0.8019, 0.2654], ["La", 0.9601, 0.5423, 0.3931], ["O", 0.526, 0.0028, 0.2556], ["La", 0.2089, 0.9187, 0.4088], ["O", 0.4684, 0.2608, 0.72], ["Ga", 0.1752, 0.2713, 0.616], ["O", 0.2573, 0.9108, 0.2369], ["O", 0.6763, 0.2388, 0.4547], ["O", 0.0484, 0.8375, 0.8447], ["Ga", 0.4457, 0.0249, 0.5955], ["La", 0.7625, 0.0549, 0.6286], ["O", 0.7309, 0.5161, 0.6868], ["La", 0.7053, 0.4545, 0.4895], ["Ga", 0.3591, 0.2776, 0.4126], ["O", 0.3797, 0.5687, 0.53], ["O", 0.7226, 0.6492, 0.7993], ["O", 0.6047, 0.8869, 0.5363], ["O", 0.8367, 0.8691, 0.5712], ["O", 0.0396, 0.2673, 0.4358], ["O", 0.407, 0.0002, 0.5283], ["Ga", 0.4746, 0.571, 0.4721], ["Ga", 0.3438, 0.3417, 0.3042], ["O", 0.4582, 0.4031, 0.4606], ["O", 0.248, 0.1571, 0.2966], ["O", 0.5671, 0.3478, 0.5536], ["La", 0.5597, 0.324, 0.641], ["O", 0.8733, 0.9301, 0.7957], ["O", 0.3632, 0.8639, 0.6316], ["O", 0.0193, 0.2087, 0.3191], ["La", 0.7221, 0.045, 0.2983], ["Ga", 0.0299, 0.6598, 0.5113], ["La", 0.0416, 0.7497, 0.2806], ["La", 0.8243, 0.7077, 0.6344], ["O", 0.2885, 0.8983, 0.3301], ["Ga", 0.3717, 0.8473, 0.2799], ["Ga", 0.5064, 0.0091, 0.8437], ["O", 0.5136, 0.1522, 0.8055], ["O", 0.2852, 0.354, 0.3706], ["O", 0.4792, 0.9518, 0.4263], ["O", 0.9279, 0.4843, 0.4828], ["Ga", 0.3754, 0.1097, 0.7577], ["O", 0.7904, 0.8143, 0.8871], ["O", 0.6251, 0.9628, 0.813], ["O", 0.8282, 0.6804, 0.2284], ["O", 0.9111, 0.986, 0.4765], ["O", 0.2999, 0.435, 0.2616], ["O", 0.9136, 0.2193, 0.8124], ["O", 0.5256, 0.3905, 0.306], ["O", 0.0957, 0.4735, 0.3472], ["O", 0.1645, 0.7311, 0.4556], ["O", 0.1636, 0.2543, 0.5451], ["La", 0.4467, 0.1326, 0.291], ["O", 0.8695, 0.2055, 0.6941], ["O", 0.3258, 0.9118, 0.8547], ["La", 0.0851, 0.4219, 0.2594], ["O", 0.071, 0.8465, 0.6541], ["O", 0.6115, 0.1394, 0.6229], ["Ga", 0.0533, 0.1128, 0.4405], ["H", 0.1511, 0.6475, 0.2161], ["H", 0.2764, 0.9093, 0.2012], ["H", 0.8444, 0.706, 0.193], ["H", 0.8138, 0.2515, 0.2159], ["H", 0.6221, 0.1503, 0.9187], ["H", 0.1602, 0.5497, 0.877], ["H", 0.7675, 0.7543, 0.9156], ["H", 0.3978, 0.3809, 0.8802]]}, "structure_after_r2scan": {"lattice_angstrom": [[11.424, 0.0, 0.0], [-5.712, 9.894, 0.0], [0.0, 0.0, 26.276]], "sites_fractional": [["W", 0.2397, 0.7311, 0.0605], ["Se", 0.9064, 0.3964, 0.9965], ["Se", 0.9059, 0.3983, 0.1238], ["W", 0.4072, 0.0626, 0.0602], ["Se", 0.0737, 0.731, 0.9961], ["Se", 0.0718, 0.7303, 0.1236], ["W", 0.2395, 0.2322, 0.0604], ["Se", 0.9073, 0.8993, 0.9973], ["Se", 0.9069, 0.8969, 0.124], ["W", 0.406, 0.5636, 0.06], ["Se", 0.0723, 0.231, 0.9971], ["Se", 0.0746, 0.2324, 0.1251], ["W", 0.5726, 0.8965, 0.0607], ["Se", 0.2387, 0.5639, 0.9967], ["Se", 0.2399, 0.564, 0.1239], ["W", 0.5718, 0.3962, 0.0593], ["Se", 0.2404, 0.0647, 0.9973], ["Se", 0.24, 0.0646, 0.1234], ["W", 0.7397, 0.7304, 0.0599], ["Se", 0.4052, 0.3973, 0.996], ["Se", 0.4072, 0.3978, 0.1237], ["W", 0.9082, 0.0652, 0.0617], ["Se", 0.5729, 0.7309, 0.9966], ["Se", 0.5726, 0.729, 0.124], ["W", 0.7401, 0.2302, 0.0605], ["Se", 0.4066, 0.8959, 0.9965], ["Se", 0.4068, 0.8967, 0.1243], ["W", 0.9064, 0.5639, 0.0595], ["Se", 0.5734, 0.2296, 0.9967], ["Se", 0.5726, 0.2304, 0.1237], ["W", 0.0728, 0.8968, 0.0601], ["Se", 0.7395, 0.5642, 0.9958], ["Se", 0.7374, 0.5604, 0.1223], ["W", 0.0726, 0.3971, 0.0606], ["Se", 0.7423, 0.0632, 0.9981], ["Se", 0.739, 0.0632, 0.1247], ["Ga", 0.0578, 0.0726, 0.3184], ["La", 0.0335, 0.3611, 0.5301], ["Ga", 0.6432, 0.752, 0.5459], ["O", 0.0816, 0.0923, 0.652], ["O", 0.6991, 0.684, 0.3195], ["Ga", 0.8504, 0.7543, 0.8316], ["O", 0.9691, 0.9258, 0.278], ["O", 0.3256, 0.0905, 0.6175], ["O", 0.0186, 0.0016, 0.3835], ["O", 0.1123, 0.9629, 0.5504], ["O", 0.4023, 0.1592, 0.3878], ["La", 0.6255, 0.7771, 0.7536], ["La", 0.3218, 0.1913, 0.5339], ["O", 0.579, 0.6282, 0.5987], ["Ga", 0.3116, 0.537, 0.7115], ["La", 0.4781, 0.6536, 0.2643], ["Ga", 0.8485, 0.5197, 0.7317], ["La", 0.8047, 0.7792, 0.4083], ["Ga", 0.1388, 0.9838, 0.6195], ["O", 0.292, 0.9114, 0.7361], ["O", 0.4581, 0.5396, 0.7407], ["O", 0.6087, 0.0603, 0.8979], ["O", 0.9552, 0.6962, 0.7531], ["O", 0.3425, 0.3501, 0.6168], ["La", 0.1173, 0.6563, 0.6317], ["La", 0.1882, 0.0276, 0.8673], ["O", 0.6414, 0.6615, 0.4864], ["O", 0.9153, 0.6259, 0.5731], ["O", 0.139, 0.6122, 0.5484], ["O", 0.832, 0.1682, 0.5495], ["O", 0.1498, 0.3796, 0.7301], ["La", 0.344, 0.7684, 0.5054], ["O", 0.0024, 0.7535, 0.3673], ["Ga", 0.0903, 0.3225, 0.3744], ["O", 0.747, 0.382, 0.7755], ["O", 0.6813, 0.858, 0.2449], ["O", 0.7212, 0.5283, 0.4007], ["O", 0.5807, 0.9362, 0.7039], ["O", 0.0477, 0.1152, 0.8751], ["O", 0.9319, 0.75, 0.479], ["O", 0.4762, 0.8054, 0.3236], ["Ga", 0.5416, 0.1268, 0.4079], ["La", 0.1544, 0.7154, 0.7971], ["O", 0.1982, 0.0792, 0.7826], ["O", 0.6194, 0.1518, 0.3455], ["La", 0.1219, 0.2979, 0.8166], ["O", 0.8458, 0.5191, 0.3088], ["O", 0.4201, 0.6699, 0.432], ["O", 0.3084, 0.5783, 0.6439], ["La", 0.8108, 0.0138, 0.8678], ["La", 0.713, 0.0554, 0.4825], ["Ga", 0.3969, 0.8553, 0.6998], ["La", 0.7061, 0.162, 0.764], ["O", 0.2076, 0.1265, 0.4528], ["O", 0.3469, 0.3104, 0.8487], ["Ga", 0.004, 0.3482, 0.6891], ["La", 0.5445, 0.4085, 0.783], ["La", 0.0032, 0.9285, 0.7294], ["O", 0.9827, 0.4979, 0.6972], ["O", 0.79, 0.8451, 0.69], ["O", 0.1537, 0.5178, 0.841], ["Ga", 0.6901, 0.5139, 0.3298], ["O", 0.0571, 0.3453, 0.6228], ["O", 0.0736, 0.5966, 0.2279], ["Ga", 0.9442, 0.8823, 0.5238], ["O", 0.8385, 0.2188, 0.2409], ["O", 0.3335, 0.7107, 0.235], ["O", 0.6943, 0.9194, 0.3953], ["Ga", 0.5068, 0.8241, 0.3923], ["O", 0.3116, 0.6916, 0.7364], ["Ga", 0.393, 0.5263, 0.5977], ["Ga", 0.7935, 0.8018, 0.2658], ["La", 0.9468, 0.5387, 0.3937], ["O", 0.525, 0.0171, 0.2556], ["La", 0.1968, 0.9095, 0.4082], ["O", 0.4552, 0.233, 0.7216], ["Ga", 0.1525, 0.2528, 0.6167], ["O", 0.2514, 0.9148, 0.2336], ["O", 0.6529, 0.2253, 0.4584], ["O", 0.0268, 0.8114, 0.8471], ["Ga", 0.424, 0.0055, 0.5966], ["La", 0.7419, 0.0373, 0.6286], ["O", 0.7117, 0.4969, 0.6869], ["La", 0.6874, 0.4429, 0.4908], ["Ga", 0.3407, 0.2668, 0.4142], ["O", 0.3586, 0.5537, 0.5298], ["O", 0.6904, 0.6218, 0.8069], ["O", 0.585, 0.8736, 0.5383], ["O", 0.8169, 0.8543, 0.5721], ["O", 0.0237, 0.2559, 0.4381], ["O", 0.3874, 0.9832, 0.529], ["Ga", 0.4561, 0.5592, 0.4721], ["Ga", 0.3279, 0.3405, 0.3058], ["O", 0.4417, 0.3915, 0.4619], ["O", 0.2358, 0.1563, 0.2975], ["O", 0.5489, 0.3324, 0.5545], ["La", 0.5399, 0.3039, 0.6419], ["O", 0.8499, 0.901, 0.7969], ["O", 0.3408, 0.8433, 0.6322], ["O", 0.9993, 0.1976, 0.3213], ["La", 0.7083, 0.0371, 0.3025], ["Ga", 0.011, 0.6479, 0.5111], ["La", 0.0372, 0.7499, 0.2795], ["La", 0.8014, 0.6875, 0.6337], ["O", 0.2783, 0.895, 0.327], ["Ga", 0.3697, 0.8566, 0.2747], ["Ga", 0.4811, 0.9758, 0.8451], ["O", 0.487, 0.1209, 0.809], ["O", 0.2679, 0.3456, 0.3727], ["O", 0.4578, 0.9396, 0.4262], ["O", 0.911, 0.4731, 0.4815], ["Ga", 0.3543, 0.0832, 0.7589], ["O", 0.7793, 0.7857, 0.8942], ["O", 0.6023, 0.9331, 0.8141], ["O", 0.8292, 0.6906, 0.2247], ["O", 0.8923, 0.9735, 0.4772], ["O", 0.2771, 0.4339, 0.2655], ["O", 0.8892, 0.1919, 0.8134], ["O", 0.5118, 0.3925, 0.3051], ["O", 0.0746, 0.4604, 0.3487], ["O", 0.1468, 0.7203, 0.4551], ["O", 0.1411, 0.2364, 0.5456], ["La", 0.4394, 0.1374, 0.294], ["O", 0.8463, 0.1894, 0.6949], ["O", 0.3007, 0.8754, 0.8557], ["La", 0.0527, 0.4018, 0.2619], ["O", 0.0487, 0.8256, 0.6544], ["O", 0.5901, 0.1203, 0.6239], ["Ga", 0.037, 0.1012, 0.4427], ["H", 0.174, 0.6478, 0.2231], ["H", 0.2704, 0.9117, 0.1981], ["H", 0.8578, 0.7348, 0.1921], ["H", 0.7737, 0.2209, 0.2179], ["H", 0.6065, 0.1354, 0.9135], ["H", 0.1747, 0.5445, 0.8761], ["H", 0.6916, 0.7067, 0.8989], ["H", 0.3749, 0.3602, 0.8803]]}, "definitions": "The barrier for holes is the channel's valence edge less the insulator's, and that for electrons is the insulator's conduction edge less the channel's. By our own rule, the glass's valence edge passes over one filled level for every 20 anions, which in oxides usually puts it 0.2 to 0.7 eV under the highest, and with nitrogen can put it further. Its conduction edge passes over up to as many empty levels that are spread over fewer than ten atoms.", "run_times": ["r²SCAN and HSE06 on the channel in our DFT code, 2 runs (3 to 12 atoms): 24 to 45 s each on 16 vCPUs (AMD EPYC, Intel Xeon).", "melt, quench and vibrations of the glass with PET-MAD, 6 runs (105 atoms): 1,977 to 2,139 s each on 4 vCPUs (AMD EPYC).", "r²SCAN relaxation of the glass in our DFT code, 6 runs (105 atoms): 121 to 1,697 s each on 16 vCPUs (AMD EPYC).", "levels of the glass in our DFT code, once with HSE06 and twice with dielectric-dependent PBE0, 6 runs (105 atoms): 342 to 593 s each on 16 vCPUs (AMD EPYC, Intel Xeon).", "melt and quench of the film with PET-MAD, 16 runs (137 atoms): 2,317 to 4,117 s each on 4 vCPUs (AMD EPYC).", "relaxation of the sheet on the film with PET-MAD and D3, 16 runs (173 atoms): 213 to 679 s each on 4 vCPUs (AMD EPYC, Intel Xeon).", "r²SCAN+rVV10 relaxation of the stack in our DFT code, 16 runs (173 atoms): 102 to 231 s each on 16 vCPUs (AMD EPYC, Intel Xeon)."]}